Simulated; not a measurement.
{"formula": "NaPbBrF2", "space_group": "P4mm", "property": "effective masses", "method": {"name": "r²SCAN without spin–orbit coupling or phonons, as the bare bands' conductivity masses, averaged over each edge's carriers at 300 K", "program": "The DFT code and BoltzTraP2 26.3.1", "known_error": "Without spin–orbit coupling, masses in compounds of Tl, Pb, Bi, Po or At can be far off, and in our tests on two lead chalcogenides were about four times the measured ones or more."}, "notes": ["A carrier's mass is the harmonic mean over directions.", "The distance to the next band is the least at one k-point, among the states within 0.1 eV of the edge.", "Spin–orbit coupling on its heavy atoms can change the masses markedly.", "Values are capped at 50 mₑ. A heavier mass is only rough, and the interpolation's noise can make it far too light.", "Coordinates of k are in the reciprocal axes of the conventional cell.", "The remaining notes are on the crystal's structure and ground state.", "Without spin–orbit coupling, the gap in r²SCAN of a halide of Tl or Pb is typically about 10% too narrow.", "With spin–orbit coupling a gap in r²SCAN is usually too narrow, so it needn't be nearer the real one than the gap without."], "values": {"electron_mass_mₑ": 0.52, "electron_masses_by_direction_mₑ": {"in the ab plane": 0.42, "along c": 1.0}, "electron_density_of_states_mass_mₑ": 0.55, "effective_density_of_conduction_states_at_300_K_per_cm3": 1e+19, "conduction_bottom_at": "Z", "distance_to_the_next_conduction_band_eV": 3.29, "hole_mass_mₑ": 2.0, "hole_masses_by_direction_mₑ": {"in the ab plane": 1.4, "along c": "over 50"}, "hole_density_of_states_mass_mₑ": 12, "effective_density_of_valence_states_at_300_K_per_cm3": 1.1e+21, "valence_top_at": "near k = (0.2, 0.2, 0.5)", "distance_to_the_next_valence_band_eV": 0.13}, "structure": {"cell": {"a": 4.114, "c": 6.664}, "sites": [["Na", "1a", 0, 0, 0], ["Pb", "1b", 0.5, 0.5, 0.3343], ["Br", "1a", 0, 0, 0.571], ["F", "2c", 0.5, 0, 0.1372]], "relaxed_in": "r²SCAN", "starting_structure": "a calculated one from the Alexandria database"}, "ground_state": {"method": "r²SCAN", "program": "dft", "energy_above_hull_meV_per_atom": 11, "magnetic_order": "none"}, "notes_on_the_results": {"notes": ["Holes, whose edge lies at a point near k = (0.2, 0.2, 0.5): 1.37 mₑ in the ab plane and 110 along c, with a harmonic mean of 2.04. Their density-of-states mass, with all bands and valleys, is 12.2 mₑ. At the edge's own wavevector, the next band lies 0.86 eV lower. Among the states within 0.1 eV of the edge, that vertical distance falls to about 0.13 eV."]}, "run_times": {"this_property": ["r²SCAN single point with band energies, 7 runs (5 atoms, 96 k-points): from 4 s (bands at 1 k-point) to 33 s (bands at 320 k-points) on 4 vCPUs (AMD EPYC), summing to 92 s.", "BoltzTraP2, band interpolation and Boltzmann transport (5 atoms, 3 bands, 576 irreducible k-points): 26 s on 4 vCPUs (AMD EPYC).", "Together these used 7.9 vCPU-minutes."]}}